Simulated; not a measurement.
{"formula": "Tl2Nb6VCl18", "space_group": "R-3", "property": "dielectric response", "method": {"name": "r²SCAN+U (U = 1 eV on V) finite displacements for the vibrations and the Born charges, by forces and Berry phases, and HSE06 perturbation theory for the electronic permittivity, at 0 K, in its magnetic order", "program": "dft", "known_error": "In our tests of this method on magnetic insulators in which HSE06 gave a value, most of them with a U, the electronic permittivity was typically 5% from the measured one (12 crystals, whose mean errors reached 10%), and the static one typically 7% (15, many measured at room temperature, whose mean errors reached 21%)."}, "notes": ["Perturbation theory here doesn't take r²SCAN with spin, so the electronic permittivity is HSE06's, on the same structure.", "The indices and the reflectance, at normal incidence, hold well below the gap and above the vibrations, and the polarisability is by Clausius and Mossotti's relation. A single permittivity is a mean over directions, and the single index and the reflectance follow from the mean electronic permittivity. The principal indices are listed lowest first, and the birefringence is their spread.", "Tensors have x along a and y in the plane of a and b, and a Born tensor is that of the atom at its site's listed position, with a row for each direction of the field. An element's sites are numbered in the structure's order.", "The listed frequencies are harmonic, at Γ and transverse, with each degenerate set given once. Stability away from Γ wasn't calculated.", "The values leave out spin–orbit coupling.", "The remaining notes are on the crystal's structure and ground state.", "In our tests on five chlorides and bromides, the gap in r²SCAN with a U was up to 1.5 eV too narrow.", "r²SCAN+U can choose the wrong magnetic order, or give one to a crystal that really has none."], "caution": "Some of these results are doubtful; see the notes after them.", "structure": {"cell": {"a": 9.202, "c": 25.345}, "sites": [["Tl", "6c", 0, 0, 0.278], ["Nb", "18f", 0.0439, 0.2016, 0.547], ["V", "3a", 0, 0, 0], ["Cl", "18f", 0.029, 0.2409, 0.9419], ["Cl", "18f", 0.0482, 0.2442, 0.1675], ["Cl", "18f", 0.0508, 0.2364, 0.389]], "relaxed_in": "r²SCAN+U (U = 1 eV on V)", "starting_structure": "a measured one from the Crystallography Open Database"}, "values": {"static_permittivity": 12.1, "electronic_permittivity": 5.05, "ionic_permittivity": 7.0, "refractive_index": 2.25, "principal_refractive_indices": [2.231, 2.231, 2.281], "birefringence": 0.05, "reflectance_below_the_gap": 0.148, "electronic_polarisability_Å3_per_formula_unit": 85.0, "static_permittivity_tensor": [[13.1, 0, 0], [0, 13.1, 0], [0, 0, 10.0]], "electronic_permittivity_tensor": [[4.98, 0, 0], [0, 4.98, 0], [0, 0, 5.2]], "born_charges_e": [{"site": "Tl", "mean": 2.08, "tensor": [[2.05, 0.08, 0], [-0.08, 2.05, 0], [0, 0, 2.14]]}, {"site": "Nb", "mean": 2.05, "tensor": [[1.57, -0.42, -0.24], [-0.39, 2.55, 0.76], [-0.39, 0.83, 2.04]]}, {"site": "V", "mean": 2.52, "tensor": [[2.37, -0.62, 0], [0.62, 2.37, 0], [0, 0, 2.8]]}, {"site": "Cl1", "mean": -1.37, "tensor": [[-1.63, 0.42, -0.92], [0.25, -1.13, 0.42], [-0.83, 0.46, -1.35]]}, {"site": "Cl2", "mean": -0.86, "tensor": [[-0.32, -0.28, 0.15], [-0.21, -1.83, 0.3], [0.11, 0.2, -0.45]]}, {"site": "Cl3", "mean": -0.93, "tensor": [[-0.41, 0.04, -0.13], [-0.03, -0.96, 0.61], [-0.02, 0.57, -1.42]]}], "infrared_active_frequencies_cm-1": [27, 42, 110, 116, 121, 122, 135, 147, 151, 158, 166, 169, 183, 192, 219, 221, 234, 236, 248, 253, 273, 276, 327, 332, 336, 339], "permittivity_that_each_adds": [4.22, 0.95, 0.02, 0.01, 0.0, 0.04, 0.02, 0.04, 0.09, 0.04, 0.05, 0.01, 0.01, 0.08, 0.33, 0.57, 0.0, 0.01, 0.0, 0.0, 0.05, 0.12, 0.01, 0.11, 0.22, 0.0], "other_optical_frequencies_cm-1": [27, 35, 66, 80, 116, 130, 137, 146, 152, 155, 158, 166, 168, 176, 177, 208, 228, 229, 264, 265, 282, 283, 313, 351, 362, 367], "highest_polar_longitudinal_frequency_cm-1": 350}, "ground_state": {"method": "r²SCAN+U", "program": "dft", "energy_above_hull_meV_per_atom": 2, "magnetic_order": "ferromagnetic", "kind_of_order_is_decided_in_this_method": false}, "notes_on_the_results": {"notes": ["Those differ slightly, which adds to the error of any difference between the runs, and can by itself fail a check.", "Of the 7.00 that the ions add to the mean permittivity, 4.22 comes from the vibration at 27 cm⁻¹ (kinetic energy 75% Tl, 13% Cl and 11% Nb), 0.95 from that at 42 cm⁻¹ (75% Tl, 13% Cl and 11% Nb) and 0.57 from that at 221 cm⁻¹ (73% Cl, 15% V and 11% Nb). The polar vibrations' mean frequency, weighted by what each adds and taken over inverse squares, is 33 cm⁻¹.", "The lowest optical vibration's kinetic energy is 99% Tl, and the highest one's 55% Cl and 44% Nb.", "Where the gap without exact exchange is narrow or closed, as it is here, HSE06's electronic permittivity can be far off.", "The structure's symmetry forbids piezoelectricity.", "For comparison, the crystal was relaxed again and calculated wholly in PBEsol, with a U of 2.4 eV on V. Its volume there is 4.0% smaller. Its gap on the k-mesh is then 0.76 eV. That gives a mean electronic permittivity of 6.10 and a static one of 14.6, with the lowest vibration at 24 cm⁻¹. That relaxation, and any run in PBEsol with phonons or Berry phases, count in this record's times, but not in its values.", "The remaining notes are on the crystal's structure and ground state.", "The magnetic order is undecided, since the lowest states are too close to rank with confidence. The spins lie 9.2 Å or more apart and hardly couple, so they would be paramagnetic at all but the lowest temperatures."]}, "run_times": {"this_property": ["r²SCAN+U finite-difference Γ-point phonons with their ground state (27 atoms, 50 k-points, spin-polarised): 26 min on 16 vCPUs (Intel Xeon).", "r²SCAN+U single point with Berry-phase polarisation, 28 runs (27 atoms, 4×4×4 k-mesh, spin-polarised): 36 s to 7.8 min each on 16 vCPUs, summing to 53 min.", "HSE06 single point (27 atoms, 16 k-points, spin-polarised): 6.5 min on 16 vCPUs (Intel Xeon).", "HSE06 DFPT permittivity and Born charges with their ground state (27 atoms, 16 k-points, further k-points of its own for the field's response, spin-polarised): 25 min on 32 vCPUs (Intel Xeon).", "r²SCAN+U finite-difference Γ-point phonons with their ground state (27 atoms, 196 k-points, spin-polarised): 2.2 h on 16 vCPUs (Intel Xeon).", "PBEsol+U single point (27 atoms, 16 k-points, spin-polarised): 26 s on 4 vCPUs (Intel Xeon).", "PBEsol+U single point (27 atoms, 4×4×4 k-mesh, spin-polarised): 19 s on 16 vCPUs (Intel Xeon).", "PBEsol+U relaxation, 2 runs (27 atoms, spin-polarised): 18 s (4×4×4 k-mesh, 2 steps) and 33 s (50 k-points, 7 steps) on 16 vCPUs (Intel Xeon).", "PBEsol+U single point with band energies, 2 runs (27 atoms, 4×4×4 k-mesh, spin-polarised): 26 s (bands at 18 k-points) and 44 s (bands at 41 k-points) on 16 vCPUs (Intel Xeon).", "PBEsol+U DFPT Γ-point phonons, permittivity and Born charges with their ground state (27 atoms, 50 k-points, further k-points of its own for the field's response, spin-polarised): 8.6 min on 16 vCPUs (Intel Xeon).", "PBEsol+U DFPT Γ-point phonons with their ground state (27 atoms, 196 k-points, spin-polarised): 25 min on 16 vCPUs (Intel Xeon).", "Together these used 82 vCPU-hours."]}}